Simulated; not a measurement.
{"formula": "BAs", "space_group": "F-43m", "property": "an insulator's quasiparticle gap, as photoemission measures it", "method": {"name": "G₀W₀, starting from the crystal as relaxed in r²SCAN", "program": "dft", "settings": {"start": "r²SCAN"}, "as_run": ["G₀W₀ from r²SCAN, by the DFT code, on the structure that r²SCAN relaxed in the DFT code, with the screening's full dependence on frequency and without spin–orbit coupling or phonons."], "by_quantity": ["band gap, least direct gap: G₀W₀ from r²SCAN"], "in_general": "One step of many-body perturbation theory corrects a starting functional's band edges for screened exchange and correlation. Excitons, phonons and spin–orbit coupling, which usually lower absorption edges, are left out. Started from r²SCAN it averaged 0.1 eV above 24 simple solids' measured gaps, and started from HSE06 0.3, scattering by 0.2. From r²SCAN, shallow filled d levels left gaps too narrow, by 1.4 eV in CuCl and 0.5 in ZnO, probably partly because our basis is incomplete. The DFT code calculates the quasiparticle levels. Our own scripts extrapolate them in plane waves and k-points, interpolate the corrections onto the crystal's denser bands, and for heavy atoms may estimate spin–orbit coupling from its effect in r²SCAN."}, "notes": ["G₀W₀ from r²SCAN, by the DFT code, on the structure that r²SCAN relaxed in the DFT code, with the screening's full dependence on frequency and without spin–orbit coupling or phonons."], "caution": "Some of these results are doubtful; see the notes after them.", "values": {"band_gap_by_G₀W₀_from_r²SCAN_in_eV": 2.07, "least_direct_gap_by_G₀W₀_from_r²SCAN_in_eV": 4.29, "excess_of_the_least_direct_gap_over_the_band_gap_by_G₀W₀_from_r²SCAN_in_eV": 2.22}, "structure": {"cell": {"a": 4.784}, "sites": [["B", "4a", 0, 0, 0], ["As", "4c", 0.25, 0.25, 0.25]], "relaxed_in": "r²SCAN", "starting_structure": "a measured one from the Crystallography Open Database"}, "notes_on_the_results": {"notes": ["Band gap by G₀W₀: 2.07 eV, indirect, from Γ to a point near k = (0.82, 0, 0). The least direct gap is 4.29 eV, at Γ. Here k is in the reciprocal axes of the conventional cell.", "In r²SCAN, G₀W₀'s two edge states lie 1.38 eV apart. With bare exact exchange in place of r²SCAN's exchange and correlation they would lie 6.6 eV apart, so screening takes back 4.5 eV. The quasiparticles' weights Z are 0.81 at the top and 0.82 at the bottom.", "Convergence: 512 k-points, with the screening and the empty bands cut off at 100 eV, give an unconverged 1.83 eV. Extrapolating the mesh, from 216 and 512 points, changes that by +0.01 eV. Extrapolating the basis, by runs with harder PAW files and cutoffs of up to 600 eV on a coarser mesh, changes it by +0.23 eV. An edge lies between the mesh's points, where the correction is interpolated. The numerical error is about ±0.06 eV, mostly from the basis.", "Spin–orbit coupling narrows r²SCAN's gap by 0.07 eV, and with its effect on each edge G₀W₀ would give about 2.00 eV."], "on_the_method": {"caveats": ["An edge lies between the mesh's points, where the correction is interpolated. The numerical error is about ±0.06 eV, mostly from the basis."], "uncertainty_of_the_calculation": {"band gap": "0.06 eV"}}}, "run_times": {"this_calculation": ["G₀W₀@r²SCAN quasiparticle energies with their ground state, 6 runs (2 atoms): from 2 s (16 k-points, 71 bands, 100 eV screening cutoff) to 47 s (16 k-points, 923 bands, 600 eV screening cutoff) on 4 vCPUs (Intel Xeon), summing to 2.2 min.", "r²SCAN single point with band energies, 2 runs (2 atoms, 7×7×7 k-mesh): 1 s (bands at 34 k-points) and 1 s (bands at 2 k-points) on 4 vCPUs (Intel Xeon).", "r²SCAN+SOC single point with band energies (2 atoms, 7×7×7 k-mesh, with a search for the band edges over many further k-points): 5 s on 4 vCPUs (Intel Xeon).", "Together these used 9.1 vCPU-minutes."]}}